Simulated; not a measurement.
{"title": "Co-reactant's ligand exchange, on α-cristobalite SiO₂(101) with 4.9 single silanols per nm²: first InMe₃ binds at O–H and loses Me as CH₄; and in this step N₂H₄ replaces the grafted group's Me with NHNH₂, releasing CH₄", "sort": "co-reactant's ligand exchange", "process": "Steps of this sort occur in a co-reactant's half-cycle of atomic layer deposition. These molecules and this surface are one of many combinations that were calculated for comparison, and need not be a working process.", "equation": "O–InMe₂* + N₂H₄ → O–InMe(NHNH₂)* + CH₄", "notation": "A star marks what is bound to the surface. The atoms before a grafted atom count the surface's hydrogens that its ligands have taken, and it may be bonded to more. Me is methyl.", "surface": "α-cristobalite SiO₂(101) with 4.9 single silanols per nm², carrying the product of O–H* + InMe₃ → O–InMe₂* + CH₄. Its In atom is bonded to one O and one OH of the face's own", "molecules": ["InMe₃, trimethylindium (TMIn)", "N₂H₄, hydrazine", "CH₄, methane"], "series": [{"series": "on several surfaces: first InMe₃ binds at X–H and loses Me as CH₄; and in this step N₂H₄ replaces the grafted group's Me with NHNH₂, releasing CH₄", "what_changes": "the surface", "here": "α-cristobalite SiO₂(101) with 4.9 single silanols per nm²"}, {"series": "on α-cristobalite SiO₂(101) with 4.9 single silanols per nm²: first MMe₃ binds at O–H and loses Me as CH₄; and in this step N₂H₄ replaces the grafted group's Me with NHNH₂, releasing CH₄", "what_changes": "the central atom M", "here": "In"}, {"series": "on α-cristobalite SiO₂(101) with 4.9 single silanols per nm²: first InMe₃ binds at O–H and loses Me as CH₄; and in this step HY replaces the grafted group's Me with Y, releasing CH₄", "what_changes": "the molecule HY", "here": "N₂H₄"}], "method": {"slab": "The slab was cut from the bulk crystal, with two sheets of tetrahedra. Its lowest layers are held at the bulk's places, and their cut bonds are capped with H. Its top was annealed with the learned potential PET-MAD-S 1.6, and r²SCAN+rVV10 then chose among several forms. The cell has r²SCAN+rVV10's own lattice constants. For this record DFT relaxed all but the 40 held atoms of the slab's 120 (InSi₃₂C₂H₂₁O₆₄), in a periodic cell of 12.86 by 12.86 Å at 99° (1.63 nm²) that is 25 Å high. Any DFT that went into making the slab beforehand, as for its lattice constants, was done in our DFT code, another plane-wave PAW code.", "dft": "Plane-wave PAW DFT in VASP 6.6.1, with a cutoff of 500 eV, the Γ point alone, Gaussian smearing of 0.01 eV and a dipole correction. Each gas is one molecule in a box, at the same cutoff. The PAW datasets are VASP's C_GW_new, H_GW, In_d, N_GW_new, O_GW_new and Si, whose projectors are applied in real space on slabs. Structures were converged on r²SCAN+rVV10's own forces, to 0.03 eV/Å unless a doubt says otherwise, by our optimiser, in which a learned potential only chooses the next point. Each energy is then a single point from a fresh start, with its total moment held at a whole number. Where a closed shell on a slab had orbitals that polarise easily, or a narrow gap, a start with opposed moments was tried too, and a triplet if that won, if the gap was narrow or, in r²SCAN+rVV10, if one atom had filled and empty levels close together. A molecule with a small gap was tried at other total moments. Other methods began from r²SCAN+rVV10's moments, and on a slab kept an open shell's total. The lowest state is given, and that search can miss a lower one. The values in HSE06-D3(BJ), rev-vdW-DF2 and RPBE are such single points on r²SCAN+rVV10's structures, and not those methods' own minima or saddles. RPBE has no dispersion term, so can put a state that dispersion binds, as it does a large adsorbed molecule, far too high. Short launches in RPBE start each run, seed its spins, and print the charges of r²SCAN+rVV10's orbitals, which they then hold still. Their energies and forces, of which VASP can warn, aren't used.", "search": "Paths were searched with the potential PET-MAD (PET-MAD-S 1.6, learned from r²SCAN without spin), with D3(BJ) added. From 6 choices of reacting atoms it relaxed 212 poses with the bonds half made, tried to climb from 32 of them to saddles, and drove the bonds from 20 other starts, and found 40 paths, repeats included. The choices were of these sorts: at the grafted In, with the molecule's hydrogen going straight to the Me; at the grafted In, with the molecule's proton passed on by an OH bonded to one Si; at the grafted In, with the molecule's proton passed on by an OH bonded to one In and one Si. A second learned potential made 171 further searches for saddles and relaxed 200 poses of the adsorbed gas. 8 of the lowest paths were then tried in DFT. The record gives one that runs downhill from the gas if there is one, and otherwise the lowest, preferring those without side reactions. Each saddle has a negative curvature in DFT, and was followed down on both sides. A lower path, or another reaction altogether, may exist. Any barrier between the gas and the path's start wasn't searched for in DFT.", "clusters": "A value “on a cluster” is the slab's in HSE06-D3(BJ), plus the named method's less HSE06-D3(BJ)'s on C2H19InN2O3Si2, which is cut from each structure around the reacting atoms, with H on its 7 cut bonds. A gas is its own cluster. Those runs are PySCF's, all-electron and scalar-relativistic (X2C), with density fitting and no counterpoise correction. The functionals are in x2c-TZVPPall with added diffuse functions, and the VV10 and rVV10 terms are evaluated on densities that were converged without them. CCSD(T) is on restricted Hartree–Fock orbitals in x2c-TZVPPall, with a frozen core, and without the empty natural orbitals that MP2 and HSE06 hardly fill. MP2 adds those orbitals and the step to x2c-QZVPPall with diffuse functions, without extrapolating. Whatever the cluster leaves out, such as most of a molecule's binding by dispersion, stays the hybrid's. As a test of the cut, the change from r²SCAN+rVV10 to HSE06-D3(BJ) in the reaction energy differs by 0.01 eV between cluster and slab, or 2% of that value. In six other cases, ωB97M-V's values on a cluster lay a mean 0.07 eV (6%) from its values on the whole slab in our DFT code, mostly binding more, and 0.19 eV (25%) for one adsorption.", "zero_point_terms": "They are harmonic, from the vibrations of 15 atoms at and around the reacting bonds, with all the others held. Each is for r²SCAN+rVV10's own states, and needn't suit a method whose value is between others. None is given for a value whose free molecule isn't wholly among those atoms. DFT's are from central differences of 0.03 Å, which soften the turning of an X–H, so that a free H₂'s or HF's reads up to about 200i cm⁻¹. "}, "known_errors": ["This sort of step missed our check against measurements. Against 4 measured apparent activation energies, of silanes with silica's OH and of water with Al–CH₃, with zero-point terms added, r²SCAN+rVV10 was off by 0.27 eV on average (31% of their mean size), and too low in 2. On the same structures the error was 0.26 eV (30%) in HSE06-D3(BJ), 0.28 eV (33%) in rev-vdW-DF2, 0.48 eV (56%) in RPBE. Of 5 differences over 0.3 eV between those cases, r²SCAN+rVV10 had the right sign in 3, and was off by 0.45 eV (55%) on average. One reference was measured in supercritical CO₂, and one is our slope through two measured rates. No barrier of a metal precursor, or on a nitride, was checked. As a rough test of energies, one molecule's ligand exchanges in r²SCAN+rVV10 released this share of a whole cycle's measured heat, which includes the film's condensation: 72% for Al₂O₃. These checks, and any counts of repeated searches, are from calculations in our DFT code, another code. On our DFT code's structures for 81 cases, VASP's barriers and energies differed from that code's by a mean 0.016 eV in r²SCAN+rVV10 (1.4% of their mean size), by 0.009 eV or less in HSE06-D3(BJ) and RPBE (under 1%), and by 0.031 eV in rev-vdW-DF2 (3%). In the 38 quickest of 64 cases that were repeated whole, r²SCAN+rVV10's values differed by a median 0.013 eV (1%). But three of those searches ended with another path or site, and had values up to fourfold, or 1.5 eV, apart.", "In 97 random steps of this kind, searched with one potential, a second search with twice the tries found a path more than 0.1 eV lower, or one with no barrier, in 16, where barriers averaged 0.9 eV. Three slower ones hadn't ended, and neither search can find a mechanism that wasn't among its routes.", "In our DFT code, a finer k-mesh moved barriers and reaction energies by under 0.01 eV on average (under 1%), and by 0.17 eV at most.", "Energies are electronic ones, extrapolated to no smearing, with no zero-point, thermal or entropy terms and no spin–orbit coupling. They hold for this slab and coverage, and the slab's size wasn't varied for this case."], "doubts": ["Some of these results are doubtful; see the notes after them."], "reacting_bonds": {"site_and_mechanism": "at the grafted In, with the molecule's proton passed on by an OH bonded to one Si", "bonds_to_form": ["In112–N121", "H123–O105", "H109–C113"], "bonds_to_break": ["N121–H123", "O105–H109", "In112–C113"]}, "outcome": "Two saddles were found on the path.", "values": [{"quantity": "barrier", "definition": "The energy of saddle 1 less that of the adsorbed complex. It's the path's largest rise from a minimum to a later saddle. The path itself starts 0.23 eV above the latter, and no barrier between those two was calculated.", "eV": null}, {"quantity": "saddle's energy from the gas", "definition": "The energy of saddle 1 less that of the reactants apart. It's negative where the saddle lies below the gas's level.", "eV": null}, {"quantity": "reverse barrier", "definition": "The energy of saddle 1 less that of intermediate 1. It's the largest such rise on the way back from the path's end. In RPBE, another of the path's saddles or minima gives a larger value, which is the one given.", "eV": null}, {"quantity": "adsorption energy", "definition": "The energy of the adsorbed complex less that of the reactants apart. It's negative where the gas binds. The value includes a change of the surface's own, in which O104–In112 parted. Only places near the reacting sites were searched.", "eV": {"r²SCAN+rVV10": -1.04, "CCSD(T) on a cluster": -1.03, "HSE06-D3(BJ)": -1.02, "rev-vdW-DF2": -0.95, "RPBE": -0.55, "ωB97M-V on a cluster": -0.99}, "agreement": "The slab's 3 methods with dispersion agree on the sign, and span 0.09 eV, or 9% of r²SCAN+rVV10's value. RPBE, without dispersion, has the same sign as r²SCAN+rVV10."}, {"quantity": "reaction energy", "definition": "The energy of the products apart less that of the reactants apart. It's negative where the step releases energy. The surface after was relaxed from this path's end, and may not be in its lowest form.", "eV": {"r²SCAN+rVV10": -0.54, "CCSD(T) on a cluster": -0.45, "HSE06-D3(BJ)": -0.4, "rev-vdW-DF2": -0.48, "RPBE": -0.44, "ωB97M-V on a cluster": -0.36}, "agreement": "The slab's 3 methods with dispersion agree on the sign, and span 0.14 eV, or 26% of r²SCAN+rVV10's value. RPBE, without dispersion, has the same sign as r²SCAN+rVV10."}, {"quantity": "reaction energy to the lowest product found", "definition": "The same equation's energy, to the lowest product of a separate search over sites and conformers, which a learned potential proposed and DFT relaxed. No path to that product was calculated. This case's series take this value. Its route or site, before it relaxed: at the grafted In, with the molecule's proton passed on by an OH bonded to one Si. In it O97 is bonded to H123 and Si73; In112 is bonded to O98, N121, C113 and O104; N121 is bonded to H124, N122 and In112; H123 is bonded to O97.", "eV": {"r²SCAN+rVV10": -0.68, "HSE06-D3(BJ)": -0.58, "rev-vdW-DF2": -0.62, "RPBE": -0.54}, "agreement": "The slab's 3 methods with dispersion agree on the sign, and span 0.10 eV, or 15% of r²SCAN+rVV10's value. RPBE, without dispersion, has the same sign as r²SCAN+rVV10."}, {"quantity": "reaction energy before anything leaves", "definition": "The energy of the path's end less that of the reactants apart.", "eV": {"r²SCAN+rVV10": -0.69, "CCSD(T) on a cluster": -0.61, "HSE06-D3(BJ)": -0.57, "rev-vdW-DF2": -0.62, "RPBE": -0.36, "ωB97M-V on a cluster": -0.52}, "agreement": "The slab's 3 methods with dispersion agree on the sign, and span 0.12 eV, or 17% of r²SCAN+rVV10's value. RPBE, without dispersion, has the same sign as r²SCAN+rVV10."}, {"quantity": "desorption energy of what leaves", "definition": "The energy of the products apart less that of the path's end. It includes the surface's relaxation afterwards, and no barrier to it was searched for.", "eV": {"r²SCAN+rVV10": 0.15, "CCSD(T) on a cluster": 0.16, "HSE06-D3(BJ)": 0.17, "rev-vdW-DF2": 0.14, "RPBE": -0.07, "ωB97M-V on a cluster": 0.16}, "agreement": "The slab's 3 methods with dispersion agree on the sign, and span 0.03 eV, or 20% of r²SCAN+rVV10's value. RPBE, without dispersion, has the opposite sign to r²SCAN+rVV10.", "zero_point_term_to_add_eV": {"r²SCAN+rVV10": -0.02}}], "notes": ["Where two minima follow each other on the path, the saddle between them wasn't located. They can differ in conformation or in bonding.", "No rate is given, since the barrier or the vibrations that were calculated don't support one.", "HSE06-D3(BJ)'s exact exchange is on VASP's coarser grid (PRECFOCK = Fast). "], "states": {"about": "All of these are r²SCAN+rVV10's, unless a key names another method. An atom's number is its place in the cell, and a bonded neighbour is any atom within about 1.3 times the sum of the covalent radii, which at a saddle can be a mere contact. Energies count from the surface before the step, with any arriving gas far away. An imaginary wavenumber is from DFT's curvature along a direction that the optimiser's model gave, so its size is roughly a lower limit. Stiff vibrations are the harmonic ones above 1300 cm⁻¹, of the atoms around the reacting bonds alone. A slab's gap and edges are those of the whole thin slab at its k-points, surface states and underside included, so they aren't the material's own. Where a molecule has no bound empty level, its LUMO is a state of its box. The dipole is the whole cell's, and is positive where its positive end is on top. Bader's charges are from VASP's smooth valence density, in basins that critic2 found, and in tests lay up to 0.23 e from those of our DFT code (about 6% of Si's, and 10% of H's). ", "in_order": [{"state": "the surface before the step", "is": "a minimum", "lengths_Å": {"H109–C113": 2.89, "O105–H109": 0.98, "In112–C113": 2.14}, "stiff_vibrations_per_cm": [1440, 1442, 3035, 3128, 3137, 3492], "bonded_neighbours_Å": {"O105": "H109 0.98, Si82 1.63", "H109": "O105 0.98", "In112": "O98 2.12, O104 2.44, C113 2.14, C117 2.14", "C113": "H116 1.09, H115 1.09, H114 1.09, In112 2.14"}, "bader_charges_e": {"O105": -1.5, "H109": 0.69, "In112": 1.4, "C113": -0.23}, "gap_eV": {"r²SCAN+rVV10": 5.19, "HSE06-D3(BJ)": 5.89}, "band_edges_from_the_vacuum_eV": {"r²SCAN+rVV10": {"highest_filled": -6.59, "lowest_empty": -1.4}, "HSE06-D3(BJ)": {"highest_filled": -7.14, "lowest_empty": -1.25}}, "dipole_e_Å": 0.17}, {"state": "the arriving gas", "is": "a molecule of N₂H₄", "lengths_Å": {"N121–H123": 1.02}, "stiff_vibrations_per_cm": [1319, 1669, 3424, 3526], "bonded_neighbours_Å": {"N121": "H124 1.01, H123 1.02, N122 1.43", "H123": "N121 1.02"}, "bader_charges_e": {"N121": -0.81, "H123": 0.4}, "homo_lumo_gap_eV": {"r²SCAN+rVV10": 5.76, "HSE06-D3(BJ)": 6.31}}, {"state": "the adsorbed complex", "is": "a minimum off the path, the lowest that was found with the gas whole, which may lie at another site", "energy_eV": -1.04, "lengths_Å": {"N121–H123": 1.02, "N121–In112": 2.33, "N122–In112": 3.18}, "bonded_neighbours_Å": {"In112": "O98 2.13, C113 2.15, C117 2.16, N121 2.33", "N121": "H123 1.02, H124 1.02, N122 1.44, In112 2.33", "N122": "H126 1.02, H125 1.02, N121 1.44", "H123": "N121 1.02"}, "bader_charges_e": {"In112": 1.39, "N121": -0.88, "N122": -0.8, "H123": 0.43, "sum over the atoms from the gas": 0.11}, "gap_eV": {"r²SCAN+rVV10": 5.03, "HSE06-D3(BJ)": 5.7}, "dipole_e_Å": 0.22, "other_bonds_since_the_reactants": "O104–In112 parted"}, {"state": "the path's start", "is": "a minimum", "energy_eV": -0.81, "lengths_Å": {"In112–N121": 2.39, "H123–O105": 4.86, "H109–C113": 3.04, "N121–H123": 1.02, "O105–H109": 0.98, "In112–C113": 2.15}, "other_bonds_since_the_reactants": "O104–In112 parted"}, {"state": "saddle 1", "is": "a saddle", "energy_eV": 0.3, "lengths_Å": {"In112–N121": 2.33, "H123–O105": 1.85, "H109–C113": 1.32, "N121–H123": 1.03, "O105–H109": 1.35, "In112–C113": 2.39}, "angles_deg": {"H123–N121–In112": 92, "C113–In112–N121": 92, "N121–H123–O105": 139, "H109–O105–H123": 87, "O105–H109–C113": 163, "In112–C113–H109": 71}, "imaginary_wavenumber_per_cm": 1043, "bonded_neighbours_Å": {"O105": "Si82 1.59", "H109": "C113 1.32", "In112": "O98 2.00, C117 2.14, C113 2.39, N121 2.33", "C113": "H116 1.09, H114 1.10, H115 1.10, H109 1.32, In112 2.39", "N121": "H124 1.02, H123 1.03, N122 1.44, In112 2.33", "H123": "N121 1.03"}, "bader_charges_e": {"O105": -1.5, "H109": 0.4, "In112": 1.61, "C113": -0.43, "N121": -0.89, "H123": 0.52}, "gap_eV": {"r²SCAN+rVV10": 5.2, "HSE06-D3(BJ)": 5.89}, "dipole_e_Å": 0.92}, {"state": "intermediate 1", "is": "a minimum", "energy_eV": -0.81, "lengths_Å": {"In112–N121": 2.18, "H123–O105": 1.48, "H109–C113": 1.09, "N121–H123": 1.1, "O105–H109": 3.29, "In112–C113": 4.22}, "bonded_neighbours_Å": {"O105": "Si82 1.57", "H109": "C113 1.09", "In112": "O98 2.01, O104 2.32, C117 2.13, N121 2.18", "C113": "H114 1.09, H109 1.09, H116 1.09, H115 1.09", "N121": "H124 1.02, H123 1.10, N122 1.47, In112 2.18", "H123": "N121 1.10"}, "bader_charges_e": {"O105": -1.53, "H109": 0.02, "In112": 1.6, "C113": 0.01, "N121": -0.94, "H123": 0.57}, "gap_eV": {"r²SCAN+rVV10": 4.38, "HSE06-D3(BJ)": 5.4}, "dipole_e_Å": 0.6}, {"state": "saddle 2", "is": "a saddle", "energy_eV": -0.69, "lengths_Å": {"In112–N121": 2.12, "H123–O105": 1.08, "H109–C113": 1.09, "N121–H123": 1.47, "O105–H109": 5.03, "In112–C113": 5.13}, "angles_deg": {"H123–N121–In112": 123, "C113–In112–N121": 63, "N121–H123–O105": 166, "H109–O105–H123": 45, "O105–H109–C113": 144, "In112–C113–H109": 69}, "bonded_neighbours_Å": {"O105": "H123 1.08, Si82 1.60", "H109": "C113 1.09", "In112": "O98 2.03, O104 2.40, N121 2.12, N122 2.60, C117 2.13", "C113": "H116 1.09, H115 1.09, H109 1.09, H114 1.09", "N121": "H124 1.02, N122 1.50, In112 2.12", "H123": "O105 1.08"}, "bader_charges_e": {"O105": -1.51, "H109": -0.04, "In112": 1.59, "C113": 0.07, "N121": -0.9, "H123": 0.64}, "gap_eV": {"r²SCAN+rVV10": 4.05, "HSE06-D3(BJ)": 4.93}, "dipole_e_Å": 0.52, "other_bonds_since_the_reactants": "In112–N122 formed"}, {"state": "intermediate 2", "is": "a minimum", "energy_eV": -0.69, "lengths_Å": {"In112–N121": 2.12, "H123–O105": 1.08, "H109–C113": 1.09, "N121–H123": 1.47, "O105–H109": 5.15, "In112–C113": 5.23}, "other_bonds_since_the_reactants": "In112–N122 formed"}, {"state": "the path's end", "is": "a minimum", "energy_eV": -0.69, "lengths_Å": {"In112–N121": 2.12, "H123–O105": 1.08, "H109–C113": 1.09, "N121–H123": 1.47, "O105–H109": 5.81, "In112–C113": 5.71}, "bonded_neighbours_Å": {"O105": "H123 1.08, Si82 1.60", "H109": "C113 1.09", "In112": "O98 2.03, O104 2.40, N121 2.12, N122 2.60, C117 2.13", "C113": "H109 1.09, H115 1.09, H116 1.09, H114 1.09", "N121": "H124 1.02, N122 1.50, In112 2.12", "H123": "O105 1.08"}, "bader_charges_e": {"O105": -1.51, "H109": -0.03, "In112": 1.59, "C113": 0.03, "N121": -0.9, "H123": 0.64}, "gap_eV": {"r²SCAN+rVV10": 4.08, "HSE06-D3(BJ)": 4.95}, "dipole_e_Å": 0.54, "other_bonds_since_the_reactants": "In112–N122 formed"}, {"state": "the surface after the step", "is": "a minimum", "lengths_Å": {"In112–N121": 2.12, "H123–O105": 1.07, "N121–H123": 1.47}, "stiff_vibrations_per_cm": [1349, 1412, 1845, 3470], "bonded_neighbours_Å": {"O105": "H123 1.07, Si82 1.60", "In112": "O98 2.03, O104 2.41, N121 2.12, N122 2.60, C117 2.13", "N121": "H124 1.02, N122 1.50, In112 2.12", "H123": "O105 1.07"}, "bader_charges_e": {"O105": -1.51, "In112": 1.59, "N121": -0.91, "H123": 0.64}, "gap_eV": {"r²SCAN+rVV10": 4.09, "HSE06-D3(BJ)": 4.95}, "band_edges_from_the_vacuum_eV": {"r²SCAN+rVV10": {"highest_filled": -5.36, "lowest_empty": -1.27}, "HSE06-D3(BJ)": {"highest_filled": -6.09, "lowest_empty": -1.15}}, "dipole_e_Å": 0.54, "other_bonds_since_the_reactants": "In112–N122 formed"}, {"state": "the leaving gas", "is": "a molecule of CH₄", "lengths_Å": {"H109–C113": 1.09}, "bonded_neighbours_Å": {"H109": "C113 1.09", "C113": "H116 1.09, H114 1.09, H109 1.09, H115 1.09"}, "bader_charges_e": {"H109": 0.01, "C113": 0.01}, "homo_lumo_gap_eV": {"r²SCAN+rVV10": 9.67, "HSE06-D3(BJ)": 10.15}}]}, "structures": {"about": "Positions in Å of the reacting groups and the atoms that hold them, with the vacuum along +z. The slab is periodic in its plane, so two bonded atoms may be printed a cell apart. The minima and saddles are r²SCAN+rVV10's.", "the path's start": "Si82 3.35 2.66 12.74; O98 3.24 -1.25 13.79; O104 6.96 -1.17 14.24; O105 3.01 1.86 14.12; H109 3.21 0.90 14.11; In112 3.21 -2.01 15.75; C113 2.80 -0.24 16.90; H114 3.57 0.51 16.71; H115 2.76 -0.44 17.97; H116 1.84 0.18 16.58; C117 4.25 -3.89 15.86; N121 1.00 -2.85 15.47; N122 0.98 -4.23 15.06; H123 0.61 -2.33 14.69; H124 0.38 -2.68 16.27; H125 0.03 -4.58 15.07; H126 1.53 -4.76 15.73", "the path's end": "Si82 3.32 2.79 12.80; O98 3.35 -1.45 13.89; O104 6.81 -1.17 14.13; O105 2.94 2.15 14.21; H109 8.65 2.48 15.25; In112 4.75 -1.33 15.35; C113 9.44 1.90 15.71; H114 10.33 1.92 15.07; H115 9.11 0.86 15.82; H116 9.69 2.31 16.69; C117 5.42 -3.02 16.45; N121 4.29 0.69 15.79; N122 3.11 0.25 16.60; H123 3.64 1.58 14.80; H124 4.93 1.15 16.43; H125 2.31 0.37 15.98; H126 2.97 0.93 17.35"}, "notes_on_the_results": {"doubts": ["Another proposed path, which might be lower, came to nothing in DFT. What stays took another site.", "One of the potential's lowest adsorbed complexes reacted as DFT relaxed it, by this step or another, so there may be a way with no barrier, or a deeper well before the saddle."]}, "run_times": ["search for the lowest product with the learned potential PET-MAD and D3(BJ), 2 runs (125 to 126 atoms): 471 to 479 s each on 16 vCPUs (AMD EPYC, Intel Xeon).", "first guesses at the step's saddles with the learned potential PET-MAD and D3(BJ), 2 runs (125 to 126 atoms): 348 to 430 s each on 16 vCPUs (Intel Xeon).", "relaxations with a learned potential, and not DFT, 3 runs (120 to 126 atoms): 27 to 48 s each on one shared H100.", "checks of the proposed structures with the learned potential PET-MAD and D3(BJ), 3 runs (125 to 126 atoms): 53 to 223 s each on 8 vCPUs (AMD EPYC, Intel Xeon).", "search for the step's paths with the learned potential PET-MAD and D3(BJ) (126 atoms): 5,719 s on 16 vCPUs (AMD EPYC).", "searches for saddles and their ends with a learned potential, and not DFT, 3 runs (126 atoms): 35 to 414 s each on one shared H100.", "single points of a molecule or a capped cluster in HSE06-D3(BJ), ωB97M-V, r²SCAN+rVV10, in a triple-zeta basis, in PySCF, 4 runs (5 to 24 atoms): 11 to 243 s each on 8 vCPUs (AMD EPYC, Intel Xeon).", "CCSD(T) of a molecule or a capped cluster in a triple-zeta basis, with MP2 in a quadruple-zeta one, in PySCF, 2 runs (23 to 24 atoms): 986 to 2,221 s each on 16 vCPUs (AMD EPYC, Intel Xeon).", "CCSD(T) of a molecule or a capped cluster in a triple-zeta basis, with MP2 in a quadruple-zeta one, in PySCF, 2 runs (5 to 6 atoms): 7 to 12 s each on 8 vCPUs (AMD EPYC, Intel Xeon).", "single points of a molecule or a capped cluster in HSE06-D3(BJ), ωB97M-V, r²SCAN+rVV10, in a triple-zeta basis, in PySCF, 5 runs (29 atoms): 216 to 396 s each on 16 vCPUs (AMD EPYC, Intel Xeon).", "CCSD(T) of a molecule or a capped cluster in a triple-zeta basis, with MP2 in a quadruple-zeta one, in PySCF, in which at least one calculation stopped for want of memory, 5 runs (29 atoms): 121 to 175 s each on 16 vCPUs (AMD EPYC).", "CCSD(T) of a molecule or a capped cluster in a triple-zeta basis, with MP2 in a quadruple-zeta one, in PySCF, 5 runs (29 atoms): 1,581 to 2,767 s each on 32 vCPUs (AMD EPYC, Intel Xeon)."]}